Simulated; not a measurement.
{"formula": "SrAgSF", "space_group": "P4/nmm", "property": "point defect", "of": {"defect": "Cl on S's site"}, "method": {"name": "r²SCAN supercell at one k-point, searched from several starting structures in PBEsol, relaxed in VASP, given its energies by single points in our DFT code, corrected for its size, and set against HSE06's band edges", "program": "VASP 6.6.1 for the supercells' structures, with our DFT code for their energies, our DFT code for the band edges and the permittivity, and pydefect 0.10.1 for the correction", "known_error": "Twenty donors' levels were 0.15 eV from measured ones on average, but the seven deeper than 0.1 eV were 0.4 off and the worst 1.4; formation energies were 0.5 eV off for Schottky and Frenkel pairs, nearly all in halides, and a like calculation of neutral oxygen vacancies was 0.8 eV off. All those tests but the oxygen vacancies' had VASP's energies for the supercells, and not our DFT code's. The cells weren't relaxed again in our DFT code, which would usually change the energies only slightly."}, "notes": ["Charges from +1 to −1 were calculated, in a supercell of 64 atoms whose images lie 11.5 Å apart. There, at one mean-value k-point, away from Γ, VASP relaxed eleven defect structures with PBEsol, and then, with r²SCAN, the best at each charge that the defect held. A relaxation stops, often at its first step in the second functional, once it is predicted to gain under 4 meV more in the first or 8 meV in the second, and that gain is counted. One that runs out of steps may have up to 50 meV left. The size correction (after Kumagai and Oba) uses a static permittivity of 11 to 26 by axis.", "Only the nearest neighbours are listed, so longer bonds may be left out.", "The remaining notes are on the crystal's structure and ground state.", "r²SCAN puts Cu's and Ag's filled d levels too high, so such a compound's gap is typically 0.6 to 1.1 eV too narrow, and can close."], "caution": "Some of these results are doubtful; see the notes after them.", "structure": {"origin_choice": 2, "cell": {"a": 4.066, "c": 9.117}, "sites": [["Ag", "2a", 0.75, 0.25, 0], ["Sr", "2c", 0.25, 0.25, 0.345], ["S", "2c", 0.25, 0.25, 0.8067], ["F", "2b", 0.75, 0.25, 0.5]], "relaxed_in": "r²SCAN", "starting_structure": "a calculated one from the Materials Project"}, "values": {"host_band_gap_eV": 2.32, "stable_charges": [1, -1], "further_charges_may_be_stable": true, "transition_levels": [{"charges": "+1/-1", "above_valence_band_eV": 2.06, "below_conduction_band_eV": 0.26}], "formation_energy_with_fermi_level_at_valence_band_top_eV": {"+1": -0.16, "-1": 3.96}, "formation_energy_with_fermi_level_in_mid_gap_eV": 1.0, "growth_for_these_energies": {"favours_the_defect": "most", "chemical_potentials_from_elements_at_0_K_eV": {"Cl": -2.13, "S": -0.38}, "in_equilibrium_with": ["elemental Ag", "solid SrClF from the Materials Project"]}}, "ground_state": {"method": "r²SCAN", "program": "our DFT code", "energy_above_hull_meV_per_atom": 0, "magnetic_order": "none"}, "notes_on_the_results": {"notes": ["The perfect crystal gains by a distortion that a defect or a carrier set off in another calculation, so it is probably unstable at 0 K, and these numbers are for the undistorted form.", "Aligned by the mean electrostatic potential, HSE06's valence-band top lies 0.47 eV below r²SCAN's, and its conduction-band bottom 0.16 eV above r²SCAN's, whose gap is 1.69 eV with the supercell's settings. Unless it is said below, a deep level stays put while those edges move, so its depth changes by that edge's shift.", "The formation energies and levels are from single points in our DFT code with r²SCAN, at the same k-point, on the structures that VASP relaxed: the perfect cell's and the defect's at charges of +1, 0 and −1. The elements' energies are our DFT code's too, as the chemical potentials are. The structures, the spins, the orbitals that decide which states count and the trapped electron's binding are VASP's. So are r²SCAN's own gap and band edges above.", "The level (+1/−1) is where those two charges cross, but the charge 0 may be stable between them, since the search for a trapped electron found only one that has at most a quarter of its orbital on any one atom, and whose depth this method can't give. The charge of −1 may not be stable at all, since the state at a charge of 0 may lie lower.", "At a charge of +1, it has 4 Ag at 3.01 Å, 5 Sr at 3.16 to 4.05 Å and 4 F at 3.31 Å, where S had 4 Ag at 2.69 Å, 5 Sr at 3.19 to 4.21 Å and 4 F at 3.46 Å. At a charge of −1, it has 4 F at 2.93 Å, 5 Sr at 2.94 to 3.31 Å and 4 Ag at 3.26 to 3.29 Å, where S had 4 Ag at 2.69 Å and 4 Sr at 3.19 Å, and lies 0.9 Å off the site.", "These further numbers aren't settled. A state at a charge of 0 isn't counted, since a carrier might trap itself more deeply. If it is counted, then by r²SCAN's own states, at +1, 0 and −1, the metastable (+1/0) lies 0.19 eV below the conduction-band bottom. At a charge of 0 the search for a trapped electron found one that is bound by 0.50 eV, but only 12% of it lies on its leading atom. The distortion that traps the electron costs 0.74 eV, so that its light would peak at 1.08 eV.", "Cl₂ and F₂ are taken as no richer than at 1000 K and 1 bar, and all else is at 0 K. With the Fermi level less than 0.16 eV above the valence-band top its energy is below zero, so it would form until it had pushed the Fermi level back.", "Another form of this crystal is 3 meV per atom lower, so this one may be unstable to a distortion that this supercell can't hold."]}, "run_times": {"this_property": ["Our DFT code, r²SCAN single point, 5 runs: from 5 s (8 atoms, 64 k-points) to 2.0 min (64 atoms, 1 k-point, spin-polarised) on 4 vCPUs, summing to 6.5 min.", "Our DFT code, HSE06 single point (8 atoms, 64 k-points): 16 s on 16 vCPUs (AMD EPYC).", "Our DFT code, r²SCAN single point with band energies (8 atoms, 128 k-points, bands at 4 k-points): 7 s on 4 vCPUs (AMD EPYC).", "Our DFT code, r²SCAN DFPT Γ-point phonons, permittivity and Born charges with their ground state (8 atoms, 100 k-points, further k-points of its own for the field's response): 27 s on 16 vCPUs (AMD EPYC).", "Our DFT code, r²SCAN DFPT Γ-point phonons with their ground state (8 atoms, 384 k-points): 41 s on 16 vCPUs (AMD EPYC).", "pydefect, finite-size charge corrections, 13 runs: 2 to 4 s each on 4 vCPUs, summing to 37 s.", "Its runs, timed or not, include those on the perfect crystal, and any on an element, but not those behind its hull of competing phases."]}}